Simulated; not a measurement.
{"formula": "Co2Al5", "space_group": "P6_3/mmc", "property": "sound speeds, the Debye temperature, and rough estimates of the thermal conductivity", "method": {"name": "Christoffel's equation for sound, starting from the crystal as relaxed in vdW-DF3-opt2", "program": "VASP 6.6.1", "run_in": "vdW-DF3-opt2", "by_quantity": ["Debye temperature, longitudinal speed of sound, transverse speed of sound: vdW-DF3-opt2, from the elastic constants"], "in_general": "The elastic constants, from strained cells in the ground state's own method, give the speeds and the Debye temperature. Cahill's model gives the conductivity of a glass, and Slack's formula a rough one for the crystal, with no scattering calculated and the anharmonicity guessed from Poisson's ratio. In our test on 51 measured crystals, with r²SCAN's elastic constants, Slack's was typically off by a factor of 2.6, either way. The ground state's own program gives the stresses. Our own scripts fit the elastic constants to them, and apply the published formulas."}, "values": {"longitudinal_sound_speed_of_a_polycrystal_in_km/s": 7.46, "shear_sound_speed_of_a_polycrystal_in_km/s": 4.41, "Debye_mean_of_the_sound_speeds_in_km/s": 4.88, "highest_sound_speed_in_any_direction_in_km/s": 7.84, "lowest_sound_speed_in_any_direction_in_km/s": 4.08, "acoustic_impedance_of_a_polycrystal_in_MRayl": 32.8, "Debye_temperature_from_the_elastic_constants_in_K": 608, "least_lattice_thermal_conductivity_at_300_K_by_Cahill's_model_in_W/(m_K)": 1.26, "lattice_thermal_conductivity_at_300_K_by_Slack's_formula_in_W/(m_K)": null}, "structure": {"cell": {"a": 7.642, "c": 7.547}, "sites": [["Co", "2c", "1/3", "2/3", 0.25], ["Co", "6h", 0.8723, 0.7446, 0.25], ["Al", "2a", 0, 0, 0], ["Al", "6h", 0.5322, 0.0644, 0.25], ["Al", "12k", 0.1943, 0.3886, 0.0602]], "relaxed_in": "vdW-DF3-opt2", "starting_structure": "a measured one from the Crystallography Open Database"}, "notes_on_the_results": {"notes": ["Sound, from the elastic constants by VASP's vdW-DF3-opt2: in a polycrystal 7.46 km/s lengthwise and 4.41 in shear, from a bulk modulus of 131 GPa, a shear modulus of 85.6 GPa and a density of 4.40 g/cm³. Its acoustic impedance is 32.8 MRayl.", "The three waves' speeds in km/s are 7.28, 4.61 and 4.08 along a; 7.84, 4.61 and 4.61 along c. Over all directions they range from 4.08 to 7.84.", "Debye temperature: 608 K, from a mean speed of 4.88 km/s, which is over the single crystal's directions and weights the slowest waves most.", "Cahill's model gives 1.26 W/(m K) at 300 K for the conductivity that its lattice would have as a glass, which is roughly the least that it could have.", "In vdW-DF3-opt2 it is a metal, whose electrons carry and scatter heat, so Slack's estimate is left out."]}, "run_times": {"this_calculation": ["The learned potential PET-OMat, finite-difference Hessian to precondition DFT's relaxation, 4 runs (28 atoms): 11 to 13 s each on 4 vCPUs (AMD EPYC), summing to 48 s.", "VASP, vdW-DF3-opt2 relaxation in a fixed cell for the elastic constants, 4 runs (28 atoms, 8×8×8 k-mesh): from 13 min (2 steps) to 97 min (4 steps) on 32 vCPUs, summing to 2.8 h.", "Together these used 88 vCPU-hours."]}}